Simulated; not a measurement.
{"formula": "RbMgF3", "space_group": "Pm-3m", "property": "band gap under pressure", "method": {"name": "r²SCAN, from cells of slightly less and more volume with the shape and atoms relaxed, at 0 K", "program": "dft", "known_error": "In our tests of r²SCAN on nine mostly stiff crystals without moments, the gap's dE/d ln V was on average 1.0 eV from the measured one and its dE/dP 7 meV per GPa, though a soft crystal's error per GPa can be many times that."}, "notes": ["The remaining notes are on the crystal's structure and ground state.", "The gap of a halide in r²SCAN is typically 25 to 35% too narrow, by our tests."], "values": {"gap_slope_with_pressure_meV_per_GPa": 112, "gap_slope_with_log_volume_eV": -8.58, "least_direct_gap_slope_with_log_volume_eV": -8.13, "hydrostatic_bulk_modulus_GPa": 76.6}, "structure": {"cell": {"a": 4.06}, "sites": [["Rb", "1a", 0, 0, 0], ["Mg", "1b", 0.5, 0.5, 0.5], ["F", "3c", 0, 0.5, 0.5]], "relaxed_in": "r²SCAN", "starting_structure": "a calculated one from the Materials Project"}, "ground_state": {"method": "r²SCAN", "program": "dft", "energy_above_hull_meV_per_atom": 0, "band_gap_eV": 8.32, "magnetic_order": "none"}, "notes_on_the_results": {"notes": ["With 2% less and more volume (steps of 0.02 in ln V), and the shape and atoms relaxed, the pressure changes by +1.60 and −1.46 GPa, which is a bulk modulus of 76.6 GPa.", "The r²SCAN gap changes by +174 meV when squeezed and by −169 meV when stretched, so dE/d ln V is −8.58 eV and dE/dP is 111.9 meV per GPa.", "The least direct gap changes by +164 meV when squeezed and by −161 meV when stretched, so its dE/d ln V is −8.13 eV and its dE/dP is 106.1 meV per GPa."]}, "run_times": {"this_property": ["r²SCAN relaxation in a fixed cell, 3 runs (5 atoms, 9×9×9 k-mesh, 1 step): 5 to 6 s each on 4 vCPUs (AMD EPYC), summing to 17 s.", "r²SCAN single point with band energies, 3 runs (5 atoms, 128 k-points): from 5 s (bands at 20 k-points) to 6 s (bands at 37 k-points) on 4 vCPUs (AMD EPYC), summing to 16 s.", "Together these used 2.2 vCPU-minutes."]}}